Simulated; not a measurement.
{"formula": "Ba3SrTi4O12", "space_group": "I4mm", "property": "thermal expansion", "method": {"name": "harmonic phonons by finite displacements in r²SCAN", "program": "Our DFT code for the forces and phonopy 4.13 for the interpolation, with our own scripts for the force constants and sums", "known_error": "In our tests of r²SCAN, 11 of 136 crystals with a measured structure had an imaginary mode, and in 7 crystals whose lowest mode was at 20i to 73i cm⁻¹, VASP's lay within 9 cm⁻¹ of it."}, "notes": ["The remaining notes are on the crystal's structure and ground state.", "The gap in r²SCAN is typically 20 to 30% too narrow, by our tests."], "caution": "Some of these results are doubtful; see the notes after them.", "values": {"mean_linear_expansion_at_300_K_1e-6_per_K": null}, "structure": {"cell": {"a": 7.912, "c": 8.123}, "sites": [["Ba", "2a", 0, 0, 0], ["Ba", "4b", 0, 0.5, 0.0006], ["Sr", "2a", 0, 0, 0.5089], ["Ti", "8c", 0.2492, 0.2492, 0.2591], ["O", "8c", 0.2466, 0.2466, 0.4848], ["O", "8d", 0.2476, 0, 0.7399], ["O", "8d", 0.2492, 0, 0.2408]], "relaxed_in": "r²SCAN", "starting_structure": "an ordered model of a disordered alloy, made by putting other elements into a structure from the Materials Project or the Crystallography Open Database and relaxing it with the learned potential PET-OMat"}, "ground_state": {"method": "r²SCAN", "program": "our DFT code", "energy_above_hull_meV_per_atom": 6, "magnetic_order": "none"}, "notes_on_the_results": {"notes": ["No expansion was calculated, since the quasi-harmonic approximation needs every phonon to be real.", "There are imaginary modes at 3 of the 4 wavevectors that were calculated. The lowest calculated mode is 106i cm⁻¹ at Γ. It has 55% of its kinetic energy on O and 44% on Ti, and moves the atoms mostly perpendicular to c. O moves furthest. So the crystal would distort at 0 K, unless zero-point motion prevents it. Heat can make such a structure stable, which harmonic phonons can't show."]}, "run_times": {"this_property": ["Our DFT code, r²SCAN single point (20 atoms, 128 k-points): 31 s on 4 vCPUs (AMD EPYC).", "Our DFT code, r²SCAN single point, 85 runs: from 13 s (20 atoms, 128 k-points) to 1.7 min (40 atoms, 4×4×4 k-mesh) on 16 vCPUs, summing to 51 min.", "Our DFT code, r²SCAN DFPT permittivity and Born charges with their ground state (20 atoms, 4×4×4 k-mesh, further k-points of its own for the field's response): 17 s on 16 vCPUs (AMD EPYC).", "phonopy, phonon spectrum and thermal properties from given force constants (20 atoms): 5 s on 4 vCPUs (AMD EPYC).", "phonopy, phonon density of states from given force constants (20 atoms): 5 s on 4 vCPUs (AMD EPYC).", "Together these used 14 vCPU-hours."]}}